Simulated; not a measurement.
{"property": "binding of a point defect to a dislocation", "host": "InP", "host_structure": "zinc-blende", "dislocation": "Lomer edge dislocation", "burgers_vector": "1/2⟨110⟩, 4.18 Å long", "line": "⟨110⟩", "glide_plane": "{001}", "core": "In core", "form": "5/7 ring (rings as seen along the line)", "defect": "Au in place of In", "series": ["Substitutes for In, and its vacancy, at the Lomer edge dislocation (In core) in InP, by defect", "Au in place of In at the dislocations of InP, by dislocation"], "definition": "The defect's energy in the perfect crystal less that at its best place found at the core, each over the same cell without it, so that a positive value means attraction. The defect is defined by the atoms added and removed, and may take any shape. The main value has the Fermi level at the middle of each method's own gap, and on each side the charge that HSE06 makes stable there, among those found. The cores' own bands keep their filling.", "cell": "A periodic cell of 560 atoms, 16.7 Å long along the line, has two straight dislocations of opposite sign. Each lies 21 Å from the nearest other, and the cell was strained to cancel its mean stress, except along the line. The two cores are chemically unlike, and can carry opposite charges, which shifts each one's electrostatic potential. One dislocation takes the defect.", "method": "Plane-wave PAW DFT in our DFT code, at 0 K, with no vibrations or spin–orbit coupling. Every run has a cutoff of 330 eV (the middle of its fade, and below the program's default for many elements) and Gaussian smearing of 0.01 eV. r²SCAN relaxed the structures, at its own lattice. The values in HSE06 and a dielectric-dependent r²SCAN hybrid (10.3% exact exchange, which is 1/ε∞ in r²SCAN) are single points on those. Each supercell's energy follows our DFT code's search for lower electronic states, magnetic ones included. The reference is a perfect supercell of 576 atoms with the same length along the line. Forces are under 0.02 eV/Å, at the k-point (¼, ¼, ¼). Charged cells have Kumagai and Oba's correction, with r²SCAN's static permittivity (a mean of 12.7), and the two cells are aligned by the potential at the atoms farthest from the cores. A charge counts only where our own test finds its carriers bound to the defect, and not spread through the cell or along a core. A carrier that only a hybrid's own relaxation would trap is missed.", "search": "At the core the learned potential PET-MAD made 54 relaxations, from unlike sites and from random leaps. At each charge of the main search another learned potential relaxed 34 starts. DFT relaxed 19 structures: the lowest of those and some sites picked for their strain or bonding, and at other charges its own lowest and some with a bond opened. The perfect crystal was searched likewise, with 9 in DFT.", "known_errors": "This kind of calculation missed its small check against measurements. In Si, r²SCAN binds neutral O 44% and neutral B 90% more strongly than measured, and neutral Au 53% more weakly, though measurements average over sites. A weaker check of sites, mostly against images of nitride alloys, passed with 9 of 10: in eight cases in GaN, AlN and diamond (four from one experiment) r²SCAN puts the solute on the observed side of the core, as its size alone would, and in GaN it picks the dislocation that gathers more Al, but not the one that gathers more Mg. Binding energies in other hosts, and the charge levels, are unchecked. In 15 repeats, a cell with 1.8 times the atoms changed r²SCAN's binding by 0.025 eV (3%) on average, and by up to 0.08 eV (20%) for a charged dopant in GaAs. In 5, a longer line changed it by 0.016 eV (1%) on average. In 29 random cases, two searches from different seeds, one twice as wide and neither with exchanges of atoms, gave main values within 0.05 eV in 25. For a vacancy and an interstitial in SiC they differed by 0.6 and 0.7 eV (19 and 66%). In 6 cases the energy at some charge differed by over 0.1 eV, so the other charges and the levels are less sure. On 67 bindings in 14 semiconductors, r²SCAN in VASP differed by 0.024 eV (2%) on average, and at most by 0.18 eV (43%), for Cu in InP. That leaves out five in which VASP ended in another spin state, and those in which it gave no value. In 58 tests of r²SCAN, PBEsol and RPBE on small cells, these settings gave forces within 0.5% of those at 600 eV with the default cores.", "doubts": ["A charged defect's binding here includes the electrostatic potential of a charged line, which depends on the distance to the other core, and in a real crystal on its screening.", "Some of these results are doubtful; see the notes after them."], "charge": {"at_the_core": 1, "in_the_perfect_crystal": -1}, "binding_energy_eV": {"r²SCAN": 1.14, "HSE06": 1.39, "dielectric-dependent r²SCAN hybrid": 1.25}, "by_charge": {"+3": {"r²SCAN at the core": "3 P at 2.33–2.38 Å, 1.0 μB, but not stable while the clean core is neutral, so the core itself may hold these carriers", "r²SCAN in the perfect crystal": "leaves holes in a band"}, "+2": {"r²SCAN at the core": "3 P at 2.33–2.38 Å, 0.0 μB, but not stable while the clean core is neutral, so the core itself may hold these carriers", "r²SCAN in the perfect crystal": "4 P at 2.43–2.44 Å, 0.0 μB, and metastable, as freeing carriers to a band gains 0.10 eV"}, "+1": {"r²SCAN at the core": "3 P at 2.34–2.43 Å, 1.0 μB", "r²SCAN in the perfect crystal": "4 P at 2.43–2.45 Å, 3.0 μB", "binding_eV": {"r²SCAN": 1.81, "HSE06": 2.25}}, "0": {"r²SCAN at the core": "3 P + 1 In at 2.36–2.83 Å, 0.0 μB", "r²SCAN in the perfect crystal": "4 P at 2.44–2.45 Å, 0.0 μB", "binding_eV": {"r²SCAN": 1.19, "HSE06": 1.43}}, "−1": {"r²SCAN at the core": "3 P at 2.34–2.42 Å, 1.0 μB", "r²SCAN in the perfect crystal": "4 P at 2.45 Å, 1.0 μB", "binding_eV": {"HSE06": 0.54}}, "−2": {"r²SCAN at the core": "3 P at 2.35–2.39 Å, 0.0 μB, but not stable while the clean core is neutral, so the core itself may hold these carriers", "r²SCAN in the perfect crystal": "4 P at 2.44–2.45 Å, 0.0 μB"}}, "charge_levels": {"about": "Transitions between the charges that count, in eV above the perfect crystal's valence edge, so with no shallow, hydrogen-like ones. HSE06 has only the charges that r²SCAN makes stable, or nearly so, in or near its gap, at the core or in the crystal. The core's are given only within the window in which the clean core stays neutral, as judged by the clean array's bands and by opening a bond to trap two carriers.", "r²SCAN": {"crystal's_gap": 1.03, "in_the_perfect_crystal": {"+1/0": 0.04, "0/−1": 0.31, "−1/−2": 0.67}, "window": [0.37, 0.61], "at_the_core": "none found", "binding_eV_with_the_Fermi_level_at_the_window's_ends": [1.43, 0.95]}, "HSE06": {"crystal's_gap": 1.36, "in_the_perfect_crystal": {"+1/0": 0.08, "0/−1": 0.42, "−1/−2": 0.83}, "window": [0.59, 0.91], "at_the_core": "none found", "binding_eV_with_the_Fermi_level_at_the_window's_ends": [1.57, 0.85]}}, "by_place": {"about": "r²SCAN's binding at each unlike place that it relaxed, with the charge 0 there and in the perfect crystal. ", "columns": ["x from the core's middle (Å)", "y", "the clean site's volume (% over the crystal's)", "nearest atoms", "binding (eV)"], "rows": [[-1.6, -2.3, 5.7, "3 P + 1 In at 2.36–2.83 Å", 1.19], [-3.4, 0.7, 9.2, "3 P at 2.34–2.38 Å"], [-3.4, 0.8, 9.2, "3 P at 2.36–2.37 Å", 0.47], [0.0, -5.0, -9.2, "4 P at 2.39–2.40 Å", 0.4], [10.4, 7.4, -0.2, "4 P at 2.42–2.45 Å", 0.35, "between the dislocations"], [0.0, 4.0, 9.9, "4 P at 2.50–2.58 Å", 0.17]]}, "structures_in_r²SCAN": {"about": "Of the main states. Atoms are given in Å from the guest, with z along the line, and at the core y normal to {001}. The crystal's nearest neighbours are 2.56 Å apart. A Löwdin charge depends on its basis, and suits only a comparison of the two places.", "clean_core": {"period_ang": 4.18, "in_8.35_ang_of_line": {"rings_of_3_4_5_or_7_atoms": {"5": 4, "7": 4}, "atoms_without_their_four_usual_neighbours": {"In bonded to 1 In and 3 P": 4}}, "shortest_and_longest_bonds_ang": {"In–P": [2.47, 2.79], "In–In": [2.74, 2.74]}, "least_and_greatest_bond_angle_deg": [99, 133]}, "at_the_core": {"ang_from_the_core's_middle": 3.1, "side": "the extra half-plane's (compressed)", "clean_site's_Voronoi_volume_percent_over_the_crystal's": 5.7, "clean_site's_neighbours": {"In": 1, "P": 3}, "electron's_potential_energy_at_the_clean_site_over_the_far_atoms'_eV": 0.84, "nearest_atoms": "3 P at 2.34–2.43 Å", "ang_off_its_site": 0.66, "host_atoms_that_moved_over_0.3_bonds": 0, "Lowdin_charge_e": 0.64, "moment_added_to_the_cell_muB": 1.0, "guest's_Hirshfeld_moment_muB": 0.22, "charge_correction_eV": 0.06, "atoms": ["Au 0.00 0.00 0.00", "P -0.08 -0.80 -2.20", "P -0.08 -0.80 2.20", "P -1.11 2.16 0.00", "In 3.48 0.20 0.00", "In -3.45 0.86 0.00", "In 1.76 -2.47 -2.10", "In 1.76 -2.47 2.10", "In -2.11 -2.26 -2.11", "In -2.11 -2.26 2.12", "P 1.81 -3.84 0.00", "In -0.66 3.65 -2.07", "In -0.66 3.65 2.08", "P -2.24 -3.66 0.00", "In 0.45 0.54 -4.28", "In 0.45 0.54 4.29", "P 3.71 -0.91 -2.19", "P 3.71 -0.91 2.20", "P -3.95 -0.56 -2.09", "P -3.95 -0.56 2.09"]}, "in_the_perfect_crystal": {"nearest_atoms": "4 P at 2.45 Å", "ang_off_its_site": 0.0, "host_atoms_that_moved_over_0.3_bonds": 0, "Lowdin_charge_e": 0.72, "moment_added_to_the_cell_muB": 1.0, "guest's_Hirshfeld_moment_muB": 0.22, "charge_correction_eV": 0.06, "atoms": ["Au 0.00 0.00 0.00", "P 1.10 -0.78 -2.05", "P 1.10 -0.78 2.04", "P 0.08 2.45 -0.01", "P -2.28 -0.89 -0.01", "In -1.14 3.36 2.03", "In -3.55 -0.04 2.03", "In 3.52 0.01 -2.08", "In 1.17 -3.32 -2.08", "In 3.52 0.00 2.08", "In 1.17 -3.32 2.08", "In -1.14 3.36 -2.04", "In -3.55 -0.04 -2.04", "In 0.02 -0.02 4.18", "In 0.01 -0.01 -4.19", "In 2.40 3.44 0.00", "In -2.44 -3.41 0.00"]}}, "notes_on_the_results": {"doubts": ["So whatever happens over about 5 Å from a core may owe more to the cell than to a lone dislocation."]}, "run_times": ["r²SCAN relaxation of the host alone in the dipole's cell, with a search for lower electronic states, in our DFT code (560 atoms): 52 s on one H200.", "a search of a defect's sites and shapes, with the learned potential PET-MAD, 2 runs (560 to 576 atoms): 163 to 274 s each on 16 vCPUs (AMD EPYC 9755, Intel Xeon).", "r²SCAN relaxation of the defect in the dipole's cell, with a search for lower electronic states, in our DFT code, 19 runs (560 atoms): 64 to 369 s each on one H100.", "relaxations with a learned potential, and not DFT, 12 runs (560 to 576 atoms): 3 to 10 s each on one shared H100.", "r²SCAN relaxation of the host after the guest has left, in the dipole's cell, with a search for lower electronic states, in our DFT code, 2 runs (560 atoms): 54 to 55 s each on one H100.", "HSE06 single point of the defect in the dipole's cell, with a search for lower electronic states, in our DFT code, 6 runs (560 atoms): 124 to 138 s each on one H100.", "HSE06 single point of the host alone in the dipole's cell, with a search for lower electronic states, in our DFT code (560 atoms): 99 s on one H200.", "r²SCAN relaxation of carriers that the clean core traps, in the dipole's cell, with a search for lower electronic states, in our DFT code (560 atoms): 52 s on one H200.", "HSE06 single point of carriers that the clean core traps, in the dipole's cell, with a search for lower electronic states, in our DFT code (560 atoms): 107 s on one H100.", "r²SCAN relaxation of carriers that the clean core traps, in the dipole's cell, with a search for lower electronic states, in our DFT code (560 atoms): 63 s on one H100.", "dielectric-dependent r²SCAN hybrid single point of the defect in the dipole's cell, with a search for lower electronic states, in our DFT code (560 atoms): 161 s on one H100.", "dielectric-dependent r²SCAN hybrid single point of the host alone in the dipole's cell, with a search for lower electronic states, in our DFT code (560 atoms): 132 s on one H200.", "r²SCAN relaxation of the host alone in the perfect supercell, with a search for lower electronic states, in our DFT code (576 atoms): 46 s on one H100.", "r²SCAN relaxation of the defect in the perfect supercell, with a search for lower electronic states, in our DFT code, 9 runs (576 atoms): 68 to 383 s each on one H100.", "HSE06 single point of the defect in the perfect supercell, with a search for lower electronic states, in our DFT code, 5 runs (576 atoms): 136 to 1,619 s each on one H100.", "HSE06 single point of the host alone in the perfect supercell, with a search for lower electronic states, in our DFT code (576 atoms): 111 s on one H200.", "dielectric-dependent r²SCAN hybrid single point of the defect in the perfect supercell, with a search for lower electronic states, in our DFT code (576 atoms): 222 s on one H100.", "dielectric-dependent r²SCAN hybrid single point of the host alone in the perfect supercell, with a search for lower electronic states, in our DFT code (576 atoms): 148 s on one H200."]}